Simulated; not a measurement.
{"formula": "V2O3(OH)", "space_group": "Pm", "property": "magnetic ground state among collinear orders", "method": {"name": "r²SCAN+U (U = 1 eV on V)", "program": "dft", "known_error": "On oxides and halides with a U in our tests, it told rightly whether a magnet has a net moment or is an antiferromagnet in 158 of 184, missed measured ordered moments by 0.3 μB on average, and gave an order to 10 of 11 that really have none. Its competing phases and elements may have used any of our builds. Put on one zero, their energies agreed within 0.13 meV per atom in nine of ten, but about one magnetic run in fifty ended in another state."}, "notes": ["The moments are spins alone, and a site's is that within a sphere whose radius is about 0.4 of its atom's shortest bond.", "A label such as V1 counts that element's sites, in the structure's order.", "In our tests on oxides, the gap in r²SCAN with a U missed measured ones by 0.5 eV on average, and was about as often too wide as too narrow."], "caution": "Some of these results are doubtful; see the notes after them.", "structure": {"cell": {"a": 4.486, "b": 2.977, "c": 4.771, "beta": 93.34}, "sites": [["V", "1a", 0, 0, 0], ["V", "1b", 0.4653, 0.5, 0.5359], ["O", "1a", 0.2386, 0, 0.7129], ["O", "1a", 0.7104, 0, 0.3669], ["O", "1b", 0.183, 0.5, 0.2125], ["O", "1b", 0.7548, 0.5, 0.8573], ["H", "1a", 0.8955, 0, 0.4866]], "relaxed_in": "r²SCAN+U (U = 1 eV on V)", "starting_structure": "a calculated one from the Materials Project"}, "values": {"magnetic_order": "ferromagnetic", "kind_of_order_is_decided_in_this_method": true, "net_moment_μB_per_formula_unit": 3.0, "magnetisation_T": 0.55, "site_moments_μB": {"V1": 0.95, "V2": 1.45, "O1": -0.08, "O3": -0.05, "O4": -0.05}, "list_of_orders": [{"order": "parallel spins", "energy_meV_per_magnetic_atom": 0}, {"order": "spins opposed in half of the V1–V1 pairs at 2.98 Å, half of the V2–V2 pairs at 2.98 Å, 1/4 of the V1–V2 pairs at 3.47 Å, 1/4 at 3.50 Å, 1/4 at 3.53 Å, 1/4 at 3.90 Å and none of the V1–V1 pairs at 4.77 Å", "energy_meV_per_magnetic_atom": 14.2}, {"order": "spins opposed in half of the V1–V1 pairs at 2.98 Å, half of the V2–V2 pairs at 2.98 Å, 1/4 of the V1–V2 pairs at 3.47 Å, 1/4 at 3.50 Å, 1/4 at 3.53 Å, 1/4 at 3.90 Å and half of the V1–V1 pairs at 4.77 Å", "energy_meV_per_magnetic_atom": 14.4}, {"order": "spins opposed in all of the V1–V1 pairs at 2.98 Å, all of the V2–V2 pairs at 2.98 Å, half of the V1–V2 pairs at 3.47 Å, half at 3.50 Å, half at 3.53 Å, half at 3.90 Å and all of the V1–V1 pairs at 4.77 Å", "energy_meV_per_magnetic_atom": 25}]}, "ground_state": {"method": "r²SCAN+U", "program": "dft", "energy_above_hull_meV_per_atom": 30}, "notes_on_the_results": {"notes": ["By their coarse meshes of k-points, the list's energies can be several meV off.", "Another structure of this formula, one built by analogy in space group Pmc2_1, lies 27 meV per atom below the crystal.", "This is the lowest state found from 16 collinear starts. The list's distances and energies, per V, are from rougher runs with fewer k-points, on the structure relaxed from parallel spins. With the two compared states relaxed and with the full k-points, the best other state of short period (spins opposed in all of the V1–V1 pairs at 2.98 Å, all of V2–V2 at 2.98 Å, half of V1–V2 at 3.47 Å, half at 3.50 Å, half at 3.53 Å, half at 3.90 Å and all of V1–V1 at 4.77 Å) lies 16.7 meV per V higher. An order that turns over less often, as with two layers up and two down, or unevenly, as with one spin in four, lies closer to parallel spins, at +9.3 meV per V with the full k-points, but isn't counted as the best other state. At least one more order whose period is longer than the shortest in its direction lies closer too, and isn't counted either. The gap depends on the magnetic order: on the k-points of the final runs in r²SCAN+U, an order with opposed spins at +16.7 meV per V has a gap about 0.4 eV wider than the given order's. The list leaves out further states, from +14.7 up.", "The electrons with a U may settle in several states, and this is the lowest that a search found in this cell."]}}